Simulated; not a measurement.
{"formula": "LaIn4", "space_group": "Imma", "property": "optical response and colour of a metal", "method": {"name": "r²SCAN", "program": "dft", "known_error": "In our tests on 21 metals, its reflectance near 633 nm missed the measured one by 4 percentage points in the median, but by 19 to 28 in copper, TiN and AuAl₂, and in an earlier test by 38 in VN."}, "notes": ["The spectrum is that of independent particles, without local fields or spin–orbit coupling. The free electrons' damping isn't calculated, but taken as 0.1 eV. The transitions between bands are smeared by 0.1 eV, and their lifetimes, which would smooth peaks and dips, are left out.", "A reflectance is a flat surface's at normal incidence, and the colour is that of its mirror reflection in daylight. They and ε are means over polarisations. The film is free-standing and has that mean ε, and the sunlight is AM1.5G. The sphere is far smaller than the wavelength, and a value for a range is a mean over photon energy.", "r²SCAN misplaces the f levels of La, so the transitions from or to them are unreliable.", "The lowest plasmon is taken as the first energy at which ε₁ rises through zero with an ε₂ under 2, or under 5 if that zero is sharp. The strongest peak of energy loss can lie far higher. Over 8 eV ε₁ often grazes zero, so the plasmon can be many eV wide, and another zero could have counted. Its energy hasn't been tested against measurement."], "values": {"unscreened_plasma_energy_of_free_electrons_eV": 3.99, "least_unscreened_plasma_energy_over_polarisations_eV": 3.65, "polarisation_of_plasmon_and_onset": "along a", "lowest_plasmon_eV": 11.77, "interband_onset_eV": null, "reflectance_percent": {"450 nm": 65, "550 nm": 70, "633 nm": 72, "650 nm": 72}, "permittivity_at_633_nm": {"ε1": -17, "ε2": 24}, "interband_ε2": {"0.5 eV": 125, "0.75 eV": 83, "1 eV": 69, "1.25 eV": 52, "1.5 eV": 39, "2 eV": 23, "3 eV": 12, "5 eV": 5.7}, "plasmonic_quality_−ε1/ε2_at_633_nm": 0.73, "colour_CIELAB": {"L*": 87, "a*": 0, "b*": 4, "C*": 4}, "sunlight_absorbed_by_an_opaque_piece_percent": 28, "daylight_through_a_10_nm_film_percent": 20, "width_of_hyperbolic_range_eV": 0.0, "absorption_of_a_small_sphere_in_water_um2_per_um3": {"400 to 700 nm": 13, "700 to 1350 nm": 2.7}, "mean_interband_ε2_from_800_to_2500_nm": 69}, "structure": {"cell": {"a": 4.91, "b": 7.006, "c": 15.539}, "sites": [["La", "4e", 0, 0.25, 0.3878], ["In", "4a", 0, 0, 0], ["In", "4e", 0, 0.25, 0.6047], ["In", "8h", 0, 0.0308, 0.8025]], "relaxed_in": "r²SCAN", "starting_structure": "a calculated one, made by putting other elements into a structure from the Materials Project or the Crystallography Open Database and relaxing it with the learned potential PET-OMat"}, "ground_state": {"method": "r²SCAN", "program": "dft", "energy_above_hull_meV_per_atom": 6, "magnetic_order": "none"}, "notes_on_the_results": {"notes": ["The free electrons' plasma energy is 3.99 eV (4.5 along a, 3.7 along b and 3.8 along c). The plasmon is given for light polarised along a, where the crystal conducts best. With the transitions between bands, the lowest plasmon lies at 11.77 eV, where that polarisation's ε₁ rises through zero and ε₂, with the free electrons' part, is 0.18.", "For light polarised along a, the ε₂ of the transitions between bands is already over 1 at 0.3 eV, the lowest energy that is looked at, so no onset is given. A clear window, in which it stays under 1 just above the plasmon, is looked for only where the plasmon lies under 5 eV.", "At 633 nm, depending on the polarisation, it reflects 75% along a, 68% along b and 73% along c, a contrast of 7 points.", "The absorption of a small sphere of it in water has no strong, clear peak between 0.5 and 5 eV, but rises to 74 μm² per μm³ by 5 eV. The sphere's plasmon needs ε₁ near −3.5 and a small ε₂."]}, "run_times": {"this_property": ["r²SCAN single point with independent-particle optics (10 atoms, 240 k-points, 98 empty bands, k·p interpolation between the k-points): 51 min on 4 vCPUs (AMD EPYC)."]}}